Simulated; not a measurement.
{"formula": "La3Ir2Al4", "space_group": "C2/m", "property": "orbital make-up of the electronic states", "method": {"name": "r²SCAN, with Löwdin's projections of the states", "program": "our DFT code", "known_error": "In our tests on 61 crystals, our DFT code and VASP agreed within 0.05 eV on a centre and 1 point on a share nine times in ten, but another choice of orbitals often changes a share by 10 to 60% of itself, and typically moves a centre by 0.1 eV, or by 0.3 for an early metal's d and 0.7 for a metal's p."}, "notes": ["Our DFT code projects the states on free atoms' orbitals, made orthogonal by Löwdin's method, and our own script averages over energy, so counts and shares are approximate.", "A shell's centre is the mean energy of the middle 80% of its filled states, over all its element's atoms, and its marks are the means around their 10% and 90% points. Its count includes its share of the bonds, so a formally empty shell has one too.", "Energies are from the Fermi level, and states are counted down to −12 eV, or −17 for La 5d and Al 3p. A shell may have gaps between its marks, so its centre is a mean and needn't be a level. Weight in a distant band can pull a mark far out, and the centre too.", "Densities of states are of both spins, and are converged to about 5%, except beside narrow peaks and in dips. Those at the Fermi level are averaged over about 0.1 eV, so beside a steep edge they take in its tail.", "The rest of the states lies in shells that aren't named, such as most elements' outer s, or in no orbital, as between the atoms. Most metals' empty p shells aren't projected on, so their neighbours' counts and shares take in part of that weight.", "The d shell of La is wide enough to take in part of the neighbours' states, so its weight in the filled states and at the Fermi level can be too high.", "The f shell of La is empty in the free atom, so its count is mixed in from other states, and its weight in the filled states and at the Fermi level depends much on the projection.", "These states are calculated without spin–orbit coupling, which would split Ir 5d."], "values": {"filled_shells": {"La 5d": {"electrons_per_atom": 2.2, "centre_eV": -2.19, "lower_mark_eV": -5.6, "upper_mark_eV": -0.3}, "La 4f": {"electrons_per_atom": 0.2, "centre_eV": -1.67, "lower_mark_eV": -4.1, "upper_mark_eV": -0.2}, "Ir 5d": {"electrons_per_atom": 8.1, "centre_eV": -2.9, "lower_mark_eV": -4.5, "upper_mark_eV": -1.5}, "Al 3p": {"electrons_per_atom": 2.0, "centre_eV": -2.45, "lower_mark_eV": -5.5, "upper_mark_eV": -0.5}}, "states_at_the_fermi_level_per_eV_per_atom": 0.63, "mean_states_per_eV_per_atom_in_ranges_from_the_fermi_level": {"−1.5 to 0 eV": 0.63, "−0.3 to 0 eV": 0.54, "0 to 0.3 eV": 0.61, "0 to 1.5 eV": 0.71}, "shares_at_the_fermi_level_percent": {"La 5d": 50, "Al 3p": 23, "Ir 5d": 11, "La 4f": 4, "the rest": 11}, "states_at_the_fermi_level_per_eV_per_atom_of_its_element": {"La 5d": 0.94, "La 4f": 0.077, "Ir 5d": 0.32, "Al 3p": 0.33}}, "structure": {"cell": {"a": 10.761, "b": 4.611, "c": 8.437, "beta": 100.27}, "sites": [["La", "2a", 0, 0, 0], ["La", "4i", 0.394, 0, 0.2975], ["Ir", "4i", 0.3099, 0, 0.6266], ["Al", "4i", 0.1134, 0, 0.4164], ["Al", "4i", 0.2828, 0, 0.9101]], "relaxed_in": "r²SCAN", "starting_structure": "a calculated one from the Alexandria database"}, "ground_state": {"method": "r²SCAN", "program": "our DFT code", "energy_above_hull_meV_per_atom": 86, "magnetic_order": "none"}, "notes_on_the_results": {"notes": ["Within 1.5 eV of the Fermi level the density of states, per eV and atom and averaged over about 0.1 eV, is highest (0.92) at +1.05 eV. Within 1.5 eV of the Fermi level it is lowest (0.46) at −0.25 eV."]}, "run_times": {"this_property": ["Our DFT code, r²SCAN single point with density of states (9 atoms, 405 k-points, 2,048-point k-mesh for the density of states): 46 s on 16 vCPUs (Intel Xeon)."]}}